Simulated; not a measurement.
{"material": "amorphous SiO₂/largely crystalline HfO₂ with an oxide layer of 50% Ba and 50% Bi", "family": "dipole layers between amorphous silica and largely crystalline hafnia", "design": {"dopant": "Ba", "codopant": "Bi", "share": 50}, "added_cations_1e14_per_cm2": {"Ba": 3.63, "Bi": 3.63}, "method": "Learned potentials made this structure. NEP89 quenched the two films, and PET-MAD relaxed them, and then, with every mass set to 25 u, melted the middle of the stack at 5000 K, held it at 3200 K for 4.5 ps, cooled it to 1400 K in 9 ps and then to 100 K, and relaxed it. r²SCAN at 500 eV (PAW, Γ point, dipole correction) then relaxed it for up to 12 steps, towards 0.12 eV/Å. Atoms tagged 0 stayed where the potentials put them, and those tagged 2 moved as one body. The undoped stacks' and crystalline oxides' values were calculated beforehand in the DFT code, with the same PAW files. A threshold shift is the vacuum step of a blank, which is the same stack with a layer of HfO₂, less this stack's.", "check_against_measurements": "This method missed its check: for six elements, differences between mean shifts were 0.32 V off, where 0.25 was allowed and predicting no change gives 0.44. That supports a large change's direction, and not its size. The other quantities are unchecked. No measured shift was compared for Ba. No measured shift was compared for Bi.", "limits": "There is no silicon channel, gate metal or fixed charge, and the layer was put at the interface by hand. The potentials have no explicit long-range electrostatics. PET-MAD's energies favour large dipoles more than r²SCAN's do, so it probably exaggerates differences between layers. The slab's free faces can set its gap. The melt's height is fixed by an assumed volume for each oxide, which the added thickness mostly repeats.", "note": "This is one small glass. Its step scatters from glass to glass by 0.6 to 1.2 V, depending on the layer, so only the mean of many is a prediction. A state's shares are as the DFT code divides it among the atoms, and another division would give other shares.", "zero_of_the_shifts": "The blank only adds HfO₂ to HfO₂, which should shift nothing, yet its vacuum step lies 0.26 ± 0.05 V from that of the stack with no layer, for an unknown cause. So the zero of these shifts is unsure by about that much, and those from the blank were mostly more negative than the measured ones.", "threshold_shift_of_all_cells_V": {"mean": -1.156, "standard_error": 0.077, "cells": 127, "mean_from_the_stack_with_no_layer": -0.893}, "r2SCAN": {"vacuum_step_hafnia_less_silica_eV": -1.078, "slab_gap_eV": 2.89, "highest_filled_state_shares": {"Si": 0.01, "O": 0.78, "Hf": 0.01, "Bi": 0.19, "Ba": 0.01}, "lowest_empty_state_shares": {"Si": 0.04, "O": 0.42, "Hf": 0.0, "Bi": 0.54, "Ba": 0.01}, "threshold_shift_V": -0.839, "largest_force_left_eV_per_angstrom": 0.098, "dopants": {"Ba": {"effective_coordination_number": 5.57, "oxygen_bond_angstrom": 2.777, "share_of_its_oxygens_on_Si": 0.52, "share_of_its_oxygens_on_Hf": 0.62}, "Bi": {"effective_coordination_number": 4.0, "oxygen_bond_angstrom": 2.219, "share_of_its_oxygens_on_Si": 0.5, "share_of_its_oxygens_on_Hf": 0.43}}, "Si_O_Si_bridges": 41, "oxygens_on_one_Si": 16, "O_O_bonds": 0}, "structure_from_the_learned_potentials": {"cell_angstrom": [10.5, 10.5, 30.0], "elements": "Si Si O O Si O Si O O O O O Si O O O Si O O O O Si O O Si O O O O O Si O O O O O O Si O O Si O O O Si O O O O O O Si O Si O O O Si O Si Si O Si Si Si Si Si O Si O Si O O O O Hf O Hf O O Hf O O Hf Hf Hf O Hf Hf O Hf O O O O O O O O Hf Hf O O O Hf Hf O Hf O O O O O Hf O O Hf Hf O O O Hf O O O O O Hf O O O Hf Hf O O O O Hf Hf Hf O O O O Bi Bi O O Bi Ba O Ba O Bi O O O O O Ba Ba O", "tags": "111011001010100101001111001110011000111011100111001000000111101000000110222122221111121121111222212122212212221121122211112111211122212211212121111111111111111111", "positions_angstrom": [[0.695, 8.05, 10.87], [1.18, 4.938, 11.255], [9.711, 7.81, 10.072], [8.092, 8.083, 7.928], [0.309, 3.092, 9.15], [6.563, 6.598, 13.694], [3.524, 4.917, 7.954], [3.116, 3.634, 7.01], [2.036, 8.605, 10.118], [4.098, 6.416, 5.462], [4.459, 2.909, 11.613], [0.769, 2.7, 6.033], [0.378, 0.179, 19.614], [2.774, 8.664, 6.432], [2.64, 6.227, 7.595], [7.833, 1.5, 9.71], [5.498, 5.743, 6.094], [0.686, 4.554, 9.734], [1.29, 6.825, 5.506], [4.812, 10.078, 6.026], [5.24, 8.344, 12.161], [4.289, 4.454, 10.94], [0.998, 6.542, 11.421], [2.93, 9.419, 13.074], [6.309, 0.128, 6.22], [5.06, 5.32, 7.601], [0.252, 8.944, 12.143], [2.631, 4.493, 11.714], [3.494, 4.55, 9.499], [6.863, 2.955, 7.664], [2.055, 2.389, 6.989], [5.218, 1.671, 9.559], [3.833, 6.931, 15.641], [10.346, 6.828, 7.847], [1.585, 2.335, 8.547], [8.13, 5.674, 8.942], [1.264, 9.424, 18.99], [9.376, 3.274, 11.763], [5.032, 0.459, 12.119], [6.619, 6.899, 6.038], [7.632, 2.793, 17.496], [10.212, 2.41, 10.531], [4.695, 5.796, 11.841], [3.594, 10.123, 8.461], [2.75, 7.057, 6.201], [8.297, 4.338, 11.206], [5.9, 4.441, 10.184], [7.066, 6.646, 11.132], [6.418, 1.572, 5.461], [9.166, 7.465, 5.606], [8.76, 2.074, 12.581], [3.431, 10.082, 6.855], [10.021, 4.987, 6.096], [7.791, 7.989, 6.321], [2.642, 0.963, 6.491], [6.151, 4.342, 5.487], [6.517, 0.387, 7.805], [4.517, 9.578, 12.956], [7.724, 2.068, 16.091], [2.29, 10.163, 9.592], [4.399, 1.431, 10.931], [9.66, 3.036, 8.016], [7.272, 5.234, 10.296], [9.029, 7.041, 8.768], [10.364, 6.546, 6.236], [6.956, 3.012, 6.03], [6.589, 1.735, 8.691], [8.534, 3.008, 5.634], [9.867, 3.431, 6.441], [0.075, 4.262, 12.299], [5.866, 6.848, 12.269], [7.341, 9.453, 5.768], [5.984, 7.399, 24.533], [8.376, 9.148, 22.526], [3.176, 0.398, 24.48], [5.303, 3.786, 18.946], [5.655, 2.148, 22.722], [9.793, 0.394, 23.011], [5.983, 0.399, 24.533], [3.127, 9.149, 22.523], [4.334, 9.096, 16.219], [4.458, 3.997, 17.039], [1.803, 3.942, 20.34], [2.721, 2.031, 20.46], [0.248, 3.732, 19.001], [7.128, 9.148, 24.11], [5.74, 7.826, 17.036], [8.043, 2.283, 20.419], [4.542, 7.398, 23.006], [4.302, 3.829, 20.857], [8.295, 9.372, 20.363], [1.036, 7.201, 14.459], [1.917, 7.13, 20.018], [5.655, 5.648, 22.721], [3.126, 2.149, 22.524], [0.734, 0.395, 24.536], [3.126, 5.651, 22.524], [5.161, 9.729, 14.456], [8.424, 3.899, 24.485], [5.437, 7.495, 18.992], [1.879, 5.645, 24.111], [5.983, 3.899, 24.535], [0.404, 9.147, 22.723], [0.903, 1.699, 19.109], [7.129, 5.647, 24.111], [1.879, 2.146, 24.111], [6.995, 3.948, 20.334], [7.128, 2.147, 24.111], [0.734, 3.896, 24.539], [3.174, 3.898, 24.479], [9.255, 7.533, 20.864], [4.341, 7.442, 20.889], [8.376, 2.149, 22.527], [3.063, 5.61, 20.476], [2.356, 9.358, 15.909], [3.176, 7.398, 24.482], [9.792, 7.396, 23.011], [4.543, 3.899, 23.007], [4.191, 0.327, 20.827], [9.567, 3.767, 20.877], [9.823, 9.271, 14.866], [8.511, 5.661, 20.351], [0.404, 5.646, 22.724], [7.014, 0.56, 20.649], [1.658, 0.286, 20.867], [5.274, 0.122, 17.093], [0.403, 2.146, 22.726], [2.737, 9.021, 20.373], [9.83, 5.514, 18.861], [9.668, 0.475, 20.884], [0.736, 7.396, 24.536], [1.88, 9.145, 24.11], [9.792, 3.896, 23.012], [4.39, 5.679, 18.94], [8.425, 7.398, 24.486], [8.425, 0.397, 24.484], [4.009, 9.096, 18.773], [5.384, 0.337, 19.122], [4.543, 0.4, 23.008], [1.204, 9.099, 14.265], [5.654, 9.149, 22.72], [7.036, 6.576, 19.54], [8.376, 5.65, 22.526], [6.689, 9.168, 19.158], [5.568, 5.588, 15.797], [2.702, 3.2, 16.184], [4.593, 4.325, 14.382], [6.961, 4.249, 17.601], [9.371, 0.359, 10.607], [7.98, 9.933, 16.53], [8.973, 2.677, 18.479], [1.063, 7.21, 17.467], [9.419, 10.034, 18.787], [2.889, 5.941, 13.896], [1.504, 4.203, 17.593], [4.047, 2.079, 18.947], [6.632, 1.986, 18.604], [1.797, 4.593, 14.987], [2.952, 0.747, 10.635], [9.172, 7.018, 13.354], [6.266, 2.32, 13.866], [0.704, 0.057, 9.37]]}, "structure_after_r2SCAN": {"cell_angstrom": [10.5, 10.5, 30.0], "elements": "Si Si O O Si O Si O O O O O Si O O O Si O O O O Si O O Si O O O O O Si O O O O O O Si O O Si O O O Si O O O O O O Si O Si O O O Si O Si Si O Si Si Si Si Si O Si O Si O O O O Hf O Hf O O Hf O O Hf Hf Hf O Hf Hf O Hf O O O O O O O O Hf Hf O O O Hf Hf O Hf O O O O O Hf O O Hf Hf O O O Hf O O O O O Hf O O O Hf Hf O O O O Hf Hf Hf O O O O Bi Bi O O Bi Ba O Ba O Bi O O O O O Ba Ba O", "tags": "111011001010100101001111001110011000111011100111001000000111101000000110222122221111121121111222212122212212221121122211112111211122212211212121111111111111111111", "positions_angstrom": [[0.702, 8.043, 10.858], [1.18, 4.938, 11.269], [9.721, 7.81, 10.065], [8.092, 8.083, 7.928], [0.312, 3.096, 9.149], [6.624, 6.617, 13.628], [3.524, 4.917, 7.954], [3.116, 3.634, 7.01], [2.052, 8.583, 10.106], [4.098, 6.416, 5.462], [4.443, 2.915, 11.605], [0.769, 2.7, 6.033], [0.739, 0.407, 19.49], [2.774, 8.664, 6.432], [2.64, 6.227, 7.595], [7.818, 1.506, 9.718], [5.498, 5.743, 6.094], [0.694, 4.553, 9.743], [1.29, 6.825, 5.506], [4.812, 10.078, 6.026], [5.326, 8.366, 12.092], [4.301, 4.461, 10.933], [0.964, 6.537, 11.448], [3.037, 9.477, 12.974], [6.309, 0.128, 6.22], [5.06, 5.32, 7.601], [0.302, 8.957, 12.128], [2.65, 4.546, 11.713], [3.502, 4.546, 9.494], [6.863, 2.955, 7.664], [2.055, 2.389, 6.989], [5.192, 1.716, 9.509], [3.988, 7.035, 15.645], [10.346, 6.828, 7.847], [1.585, 2.335, 8.547], [8.13, 5.674, 8.942], [1.63, 9.658, 18.872], [9.388, 3.246, 11.745], [5.116, 0.48, 12.023], [6.619, 6.899, 6.038], [7.972, 3.058, 17.359], [10.221, 2.396, 10.515], [4.739, 5.804, 11.824], [3.594, 10.123, 8.461], [2.75, 7.057, 6.201], [8.306, 4.301, 11.187], [5.909, 4.426, 10.18], [7.103, 6.639, 11.083], [6.418, 1.572, 5.461], [9.166, 7.465, 5.606], [8.781, 2.016, 12.533], [3.431, 10.082, 6.855], [10.021, 4.987, 6.096], [7.791, 7.989, 6.321], [2.642, 0.963, 6.491], [6.151, 4.342, 5.487], [6.517, 0.387, 7.805], [4.623, 9.617, 12.872], [8.015, 2.358, 15.938], [2.292, 10.153, 9.599], [4.406, 1.45, 10.891], [9.66, 3.036, 8.016], [7.287, 5.21, 10.283], [9.029, 7.041, 8.768], [10.364, 6.546, 6.236], [6.956, 3.012, 6.03], [6.589, 1.735, 8.691], [8.534, 3.008, 5.634], [9.867, 3.431, 6.441], [0.08, 4.231, 12.291], [5.921, 6.861, 12.209], [7.341, 9.453, 5.768], [6.336, 7.631, 24.397], [8.728, 9.38, 22.39], [3.528, 0.63, 24.345], [5.658, 4.006, 18.858], [6.007, 2.381, 22.586], [10.145, 0.627, 22.875], [6.335, 0.632, 24.398], [3.478, 9.382, 22.388], [4.566, 9.246, 16.193], [4.786, 4.145, 16.996], [2.148, 4.159, 20.245], [3.066, 2.253, 20.341], [0.606, 3.955, 18.88], [7.479, 9.38, 23.975], [6.02, 7.962, 16.9], [8.41, 2.491, 20.282], [4.894, 7.631, 22.871], [4.654, 4.069, 20.736], [8.651, 9.585, 20.224], [1.19, 7.318, 14.472], [2.257, 7.357, 19.925], [6.007, 5.88, 22.585], [3.478, 2.382, 22.388], [1.086, 0.628, 24.401], [3.478, 5.884, 22.388], [5.287, 9.821, 14.353], [8.776, 4.132, 24.349], [5.785, 7.702, 18.879], [2.231, 5.878, 23.976], [6.335, 4.132, 24.399], [0.756, 9.38, 22.588], [1.26, 1.927, 18.972], [7.481, 5.88, 23.976], [2.231, 2.379, 23.975], [7.36, 4.144, 20.224], [7.48, 2.38, 23.976], [1.086, 4.129, 24.403], [3.526, 4.131, 24.344], [9.603, 7.752, 20.72], [4.689, 7.686, 20.748], [8.728, 2.382, 22.391], [3.398, 5.831, 20.346], [2.584, 9.489, 15.815], [3.528, 7.631, 24.347], [10.143, 7.628, 22.876], [4.895, 4.132, 22.871], [4.544, 0.514, 20.68], [9.931, 3.986, 20.732], [9.993, 9.393, 14.798], [8.86, 5.877, 20.22], [0.756, 5.879, 22.589], [7.369, 0.778, 20.49], [2.005, 0.519, 20.759], [5.607, 0.31, 16.926], [0.755, 2.379, 22.59], [3.092, 9.253, 20.244], [10.157, 5.718, 18.714], [10.022, 0.704, 20.748], [1.087, 7.629, 24.4], [2.232, 9.378, 23.974], [10.144, 4.128, 22.876], [4.737, 5.9, 18.822], [8.777, 7.631, 24.35], [8.777, 0.629, 24.348], [4.347, 9.305, 18.594], [5.736, 0.556, 18.977], [4.895, 0.632, 22.872], [1.372, 9.21, 14.219], [6.006, 9.382, 22.585], [7.373, 6.773, 19.429], [8.728, 5.883, 22.39], [7.042, 9.37, 19.018], [5.752, 5.746, 15.731], [3.012, 3.4, 16.096], [4.606, 4.375, 14.445], [7.307, 4.511, 17.516], [9.356, 0.356, 10.619], [8.33, 10.255, 16.467], [9.333, 2.908, 18.308], [1.383, 7.348, 17.376], [9.777, 10.26, 18.665], [2.993, 6.04, 13.877], [1.925, 4.509, 17.548], [4.418, 2.287, 18.854], [6.992, 2.203, 18.448], [1.885, 4.667, 14.907], [2.961, 0.752, 10.626], [9.29, 7.102, 13.448], [6.24, 2.31, 13.929], [0.711, 0.05, 9.384]]}, "run_times": ["melt and quench of 2 cells with the learned potential PET-MAD, 64 runs (162 atoms): 2,281 to 5,493 s each on 4 vCPUs (AMD EPYC, Intel Xeon).", "r²SCAN relaxation, 128 runs (162 atoms): 98 to 1,058 s each on 16 vCPUs (AMD EPYC, Intel Xeon).", "HSE06 single point, 4 runs (162 atoms): 398 to 1,083 s each on 16 vCPUs (AMD EPYC, Intel Xeon)."]}